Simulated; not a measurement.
{"formula": "Na2Ag2CdCl6", "space_group": "C2/m", "property": "orbital make-up of the electronic states", "method": {"name": "r²SCAN, with Löwdin's projections of the states", "program": "our DFT code", "known_error": "In our tests on 61 crystals, our DFT code and VASP agreed within 0.05 eV on a centre and 1 point on a share nine times in ten, but another choice of orbitals often changes a share by 10 to 60% of itself, and typically moves a centre by 0.1 eV, or by 0.3 for an early metal's d and 0.7 for a metal's p."}, "notes": ["Our DFT code projects the states on free atoms' orbitals, made orthogonal by Löwdin's method, and our own script averages over energy, so counts and shares are approximate.", "A shell's centre is the mean energy of the middle 80% of its filled states, over all its element's atoms, and its marks are the means around their 10% and 90% points. Its count includes its share of the bonds, so a formally empty shell has one too.", "In our tests against measurement (in arXiv:1505.05245 and arXiv:2007.11150), r²SCAN put the d states of Zn and Cd 1.6 to 3.2 eV too high.", "Energies are from the valence-band top, and states are counted down to −12 eV, or −17 for Cd 4d and Cl 3p. A shell may have gaps between its marks, so its centre is a mean and needn't be a level. Weight in a distant band can pull a mark far out, and the centre too.", "The shares of the highest filled and the lowest empty state are means over any states that are degenerate with them. Those within 0.3 eV can differ, since a flatter band nearby can outweigh that state.", "The remaining notes are on the crystal's structure and ground state.", "r²SCAN puts Cu's and Ag's filled d levels too high, so such a compound's gap is typically 1 to 2 eV too narrow, and can close."], "caution": "Some of these results are doubtful; see the notes after them.", "values": {"filled_shells": {"Ag 4d": {"electrons_per_atom": 9.9, "centre_eV": -1.56, "lower_mark_eV": -3.2, "upper_mark_eV": -0.3}, "Cd 4d": {"electrons_per_atom": 10.0, "centre_eV": -7.49, "lower_mark_eV": -7.6, "upper_mark_eV": -7.1}, "Cl 3p": {"electrons_per_atom": 5.7, "centre_eV": -2.49, "lower_mark_eV": -3.8, "upper_mark_eV": -0.8}}, "shares_within_0.3_eV_of_the_valence_band_top_percent": {"Ag 4d": 53, "Cl 3p": 45, "the rest": 2}, "shares_within_0.3_eV_of_the_conduction_band_bottom_percent": {"Cl 3p": 11, "Ag 4d": 1, "the rest": 88}, "shares_of_the_highest_filled_state_percent": {"Ag 4d": 50, "Cl 3p": 48, "the rest": 1}, "shares_of_the_lowest_empty_state_percent": {"Cl 3p": 8, "Ag 4d": 1, "the rest": 91}}, "structure": {"cell": {"a": 6.878, "b": 11.796, "c": 6.681, "beta": 109.06}, "sites": [["Na", "4g", 0, 0.3362, 0], ["Ag", "4h", 0, 0.173, 0.5], ["Cd", "2a", 0, 0, 0], ["Cl", "4i", 0.2329, 0, 0.7645], ["Cl", "8j", 0.2316, 0.1641, 0.244]], "relaxed_in": "r²SCAN", "starting_structure": "a calculated one from the Alexandria database"}, "ground_state": {"method": "r²SCAN", "program": "our DFT code", "energy_above_hull_meV_per_atom": 13, "magnetic_order": "none"}, "notes_on_the_results": {"notes": ["The rest of the states lies in shells that aren't named, such as most elements' outer s, or in no orbital, as between the atoms. At the conduction-band bottom it is so large that the named shells are a poor description. Most metals' empty p shells aren't projected on, so their neighbours' counts and shares take in part of that weight."]}, "run_times": {"this_property": ["Our DFT code, r²SCAN single point with density of states (11 atoms, 100 k-points, 900-point k-mesh for the density of states): 23 s on 16 vCPUs (AMD EPYC)."]}}